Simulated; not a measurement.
{"formula": "La6PS5", "space_group": "C2/m", "property": "relaxed structure and formation energy", "method": {"name": "r²SCAN+rVV10", "program": "dft"}, "notes": ["A learned potential took the relaxation's first steps, and DFT finished it. No distortion of lower symmetry was looked for, except any that an order of spins or orbitals brings, so the crystal may be unstable against one.", "The hull is built from a list of measured and predicted phases of these elements, in the same method. Most of those were relaxed by a learned potential and then loosely by DFT, which in a few left the potential's cell as it was.", "The states at the Fermi level are averaged over about 0.1 eV.", "A label such as La1 counts that element's sites, in the structure's order.", "The formation energy is relative to double hcp La, black P (measured enthalpies usually start from red P or else from white P, which lies higher) and orthorhombic S₈.", "Our list of phases has no other structure of this formula, so none was compared."], "values": {"formation_energy_eV_per_atom": -2.384, "energy_above_hull_meV_per_atom": 0, "cohesive_energy_eV_per_atom": 6.08, "band_gap_eV": 0.0, "states_at_fermi_level_per_eV_per_atom": 0.47, "unenhanced_sommerfeld_coefficient_mJ_per_K2_per_mol_of_atoms": 1.11, "density_g_per_cm3": 5.53, "volume_Å3_per_atom": 25.64, "magnetic_order": "none", "dimensions_of_bonding": 3, "is_polar": false, "nearest_neighbours_Å": {"La–P": 2.92, "La–S": 2.95}, "neighbours": {"La1": "1 P at 2.92 Å and 5 S (4 at 2.95 and 1 at 2.97 Å) [LaPS₅ octahedron]", "La2": "1 P at 2.92 Å and 5 S (4 at 2.95 and 1 at 2.97 Å) [LaPS₅ octahedron]", "P": "6 La at 2.92 Å", "S1": "6 La (4 at 2.95 and 2 at 2.97 Å)", "S2": "6 La at 2.95 Å", "S3": "6 La (4 at 2.95 and 2 at 2.97 Å)"}, "lowest_mixture_of_other_formulas": [{"formula": "La4PS3", "space_group": "I4/mmm", "share_of_atoms": 0.667, "formation_energy_eV_per_atom": -2.339, "structure_is_from": "Alexandria"}, {"formula": "LaS", "space_group": "Fm-3m", "share_of_atoms": 0.333, "formation_energy_eV_per_atom": -2.466, "structure_is_from": "the Materials Project"}], "energy_above_that_mixture_meV_per_atom": -3}, "structure": {"cell": {"a": 7.223, "b": 12.511, "c": 7.223, "beta": 109.47}, "sites": [["La", "4i", 0.2483, 0, 0.7524], ["La", "8j", 0.248, 0.1651, 0.2479], ["P", "2a", 0, 0, 0], ["S", "2d", 0, 0.5, 0.5], ["S", "4g", 0, 0.3331, 0], ["S", "4h", 0, 0.1668, 0.5]], "relaxed_in": "r²SCAN+rVV10", "before_relaxation": {"source": "a calculated one from the Alexandria database", "space_group": "C2/m", "cell": {"a": 7.233, "b": 12.532, "c": 7.239, "beta": 109.44}, "sites": [["La", "4i", 0.2482, 0, 0.7523], ["La", "8j", 0.2481, 0.1651, 0.2482], ["P", "2a", 0, 0, 0], ["S", "2d", 0, 0.5, 0.5], ["S", "4g", 0, 0.333, 0], ["S", "4h", 0, 0.1665, 0.5]]}}, "notes_on_the_results": {"notes": ["Through its 1 P and 5 S, each La shares edges with 12 La, and corners with 6 La (La–P/S–La 179 to 180°).", "The relaxed crystal is itself among the listed phases, one from Alexandria.", "No lower state came from starting with parallel spins."], "on_the_method": {"known_error": "On compounds with a large volume per atom in our tests, it missed measured formation enthalpies by 0.06 eV per atom and volumes by 1.7% on average. Its competing phases and elements may have used any of our builds. Put on one zero, their energies agreed within 0.13 meV per atom in nine of ten, but about one magnetic run in fifty ended in another state."}}, "run_times": {"relaxation_and_ground_state": ["The learned potential PET-MAD, first guess at the structure, which DFT may not use (12 atoms): 15 s on 4 vCPUs (AMD EPYC).", "r²SCAN+rVV10 single point (12 atoms, 32 k-points, spin-polarised): 22 s on 4 vCPUs (Intel Xeon).", "r²SCAN+rVV10 single point, 4 runs (12 atoms): from 7 s (5×5×5 k-mesh, spin-polarised, light settings) to 21 s (288 k-points) on 16 vCPUs, summing to 42 s.", "r²SCAN+rVV10 relaxation, 2 runs (12 atoms): 12 s (5×5×5 k-mesh, 5 steps) and 29 s (288 k-points, 4 steps) on 16 vCPUs (Intel Xeon).", "r²SCAN+rVV10 single point with band energies (12 atoms, 180 k-points, bands at 241 k-points): 25 s on 16 vCPUs (Intel Xeon).", "Together these used 31 vCPU-minutes."]}}